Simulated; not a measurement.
{"formula": "TiRh4Zn3", "space_group": "I4/mmm", "property": "electric field gradients and quadrupole couplings", "method": {"name": "r²SCAN", "program": "dft", "known_error": "In our tests on 74 crystals, 83 quadrupole couplings of various elements lay typically 10% from the measured ones, and within 25% four times in five, though small ones can be far off."}, "notes": ["The gradients are for atoms at rest. Vzz is the tensor's principal value of largest size. A coupling is the size of eQVzz/h, for the isotope's tabulated quadrupole moment Q (Stone, IAEA, INDC(NDS)-0833, 2021). A site's number counts its element's sites in the structure's order."], "caution": "Some of these results are doubtful; see the notes after them.", "values": {"sites": {"Ti": {"Vzz_1e21_V_per_m2": -0.35, "asymmetry": 0.0, "isotope": "49Ti", "quadrupole_coupling_size_MHz": 2.09, "highest_NQR_line_MHz": 0.448}, "Rh": {"Vzz_1e21_V_per_m2": -2.95, "asymmetry": 0.43}, "Zn1": {"Vzz_1e21_V_per_m2": 0.45, "asymmetry": 0.0, "Vzz_axis": "along c", "isotope": "67Zn", "quadrupole_coupling_size_MHz": 1.32, "highest_NQR_line_MHz": 0.397}, "Zn2": {"Vzz_1e21_V_per_m2": 0.18, "asymmetry": 0.0, "Vzz_axis": "along c", "isotope": "67Zn", "quadrupole_coupling_size_MHz": 0.524, "highest_NQR_line_MHz": 0.157}}}, "structure": {"cell": {"a": 4.247, "c": 12.001}, "sites": [["Ti", "2a", 0, 0, 0], ["Rh", "8g", 0, 0.5, 0.126], ["Zn", "2b", 0, 0, 0.5], ["Zn", "4e", 0, 0, 0.2515]], "relaxed_in": "r²SCAN", "starting_structure": "a calculated one from the Alexandria database"}, "ground_state": {"method": "r²SCAN", "program": "dft", "energy_above_hull_meV_per_atom": 0, "magnetic_order": "none"}, "notes_on_the_results": {"notes": ["At Zn2, a coarser mesh of k-points changes the gradient by 6%.", "At Ti and Rh, a coarser mesh of k-points may change the gradient by up to a quarter, or by 0.04 × 10²¹ V/m² where it is small."]}, "run_times": {"this_property": ["r²SCAN single point with electric field gradients (8 atoms, 4,000 k-points): 16 s on 16 vCPUs (AMD EPYC).", "r²SCAN single point with electric field gradients (8 atoms, 1,728 k-points): 25 s on 4 vCPUs (AMD EPYC).", "Together these used 5.9 vCPU-minutes."]}}